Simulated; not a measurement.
{"formula": "Ca2PdSn8", "space_group": "P4/mmm", "property": "orbital make-up of the electronic states", "method": {"name": "r²SCAN, with Löwdin's projections of the states", "program": "our DFT code", "known_error": "In our tests on 61 crystals, our DFT code and VASP agreed within 0.05 eV on a centre and 1 point on a share nine times in ten, but another choice of orbitals often changes a share by 10 to 60% of itself, and typically moves a centre by 0.1 eV, or by 0.3 for an early metal's d and 0.7 for a metal's p."}, "notes": ["Our DFT code projects the states on free atoms' orbitals, made orthogonal by Löwdin's method, and our own script averages over energy, so counts and shares are approximate.", "A shell's centre is the mean energy of the middle 80% of its filled states, over all its element's atoms, and its marks are the means around their 10% and 90% points. Its count includes its share of the bonds, so a formally empty shell has one too.", "Energies are from the Fermi level, and states are counted down to −12 eV, or −17 for Sn 5s and Sn 5p. A shell may have gaps between its marks, so its centre is a mean and needn't be a level. Weight in a distant band can pull a mark far out, and the centre too.", "Densities of states are of both spins, and are converged to about 5%, except beside narrow peaks and in dips. Those at the Fermi level are averaged over about 0.1 eV, so beside a steep edge they take in its tail.", "The rest of the states lies in shells that aren't named, such as most elements' outer s, or in no orbital, as between the atoms. Most metals' empty p shells aren't projected on, so their neighbours' counts and shares take in part of that weight.", "The empty d shell of Ca is projected on for the shares, and not for the counts.", "The d shell of Ca is wide enough to take in part of the neighbours' states, so its weight at the Fermi level can be too high.", "These states are calculated without spin–orbit coupling, which would split Sn 5p.", "The remaining notes are on the crystal's structure and ground state.", "r²SCAN puts grey tin, the reference for Sn, about 0.1 eV per atom too far below white tin, the metal (against the real difference in Mehl et al., arXiv:2010.07168). So a metal's formation energy can be about 0.1 eV too high for each Sn atom, as our fit to measured intermetallics also finds, with a wide scatter. That changes its energy above the hull only where elemental Sn is a competing phase."], "values": {"filled_shells": {"Pd 4d": {"electrons_per_atom": 9.3, "centre_eV": -3.82, "lower_mark_eV": -5.3, "upper_mark_eV": -2.3}, "Sn 5s": {"electrons_per_atom": 1.6, "centre_eV": -7.01, "lower_mark_eV": -9.8, "upper_mark_eV": -1.9}, "Sn 5p": {"electrons_per_atom": 2.6, "centre_eV": -3.13, "lower_mark_eV": -7.7, "upper_mark_eV": -0.7}}, "states_at_the_fermi_level_per_eV_per_atom": 0.38, "mean_states_per_eV_per_atom_in_ranges_from_the_fermi_level": {"−1.5 to 0 eV": 0.44, "−0.3 to 0 eV": 0.36, "0 to 0.3 eV": 0.37, "0 to 1.5 eV": 0.47}, "shares_at_the_fermi_level_percent": {"Sn 5p": 61, "Sn 5s": 16, "Ca 3d": 12, "Pd 4d": 5, "the rest": 6}, "states_at_the_fermi_level_per_eV_per_atom_of_its_element": {"Ca 3d": 0.25, "Pd 4d": 0.23, "Sn 5s": 0.082, "Sn 5p": 0.32}}, "structure": {"cell": {"a": 4.757, "c": 12.482}, "sites": [["Ca", "2g", 0, 0, 0.3123], ["Pd", "1a", 0, 0, 0], ["Sn", "2e", 0, 0.5, 0.5], ["Sn", "2h", 0.5, 0.5, 0.3093], ["Sn", "4i", 0, 0.5, 0.124]], "relaxed_in": "r²SCAN", "starting_structure": "a calculated one from the Alexandria database"}, "ground_state": {"method": "r²SCAN", "program": "our DFT code", "energy_above_hull_meV_per_atom": 87, "magnetic_order": "none"}, "notes_on_the_results": {"notes": ["Within 1.5 eV of the Fermi level the density of states, per eV and atom and averaged over about 0.1 eV, is highest (0.55) at +0.60 eV. Within 1.5 eV of the Fermi level it is lowest (0.28) at −0.30 eV."]}, "run_times": {"this_property": ["Our DFT code, r²SCAN single point with density of states, 2 runs (11 atoms, 192 k-points, 1,176-point k-mesh for the density of states): 18 to 24 s each on 16 vCPUs (AMD EPYC).", "Of these, the runs added for the analysis of the shells (methods run: r²SCAN) used 6.4 vCPU-minutes.", "Of these, the runs added for the analysis of the Fermi level (methods run: r²SCAN) used 4.8 vCPU-minutes.", "A calculation may also rest on runs that weren't added for it."]}}